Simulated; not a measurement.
{"formula": "Cs3Zr2P5S18", "space_group": "Cc", "property": "Bader charges", "method": {"name": "r²SCAN+rVV10, with Bader's analysis of the density", "program": "our DFT code", "known_error": "In our tests on over 100 crystals, our DFT code's and VASP's mean charges of an element differed by 0.01 e in the median, and by about 0.3 e at most, in perchlorates, where our DFT code's match a calculation with all the electrons."}, "notes": ["Sites are numbered by element in the order of the structure's list, and are given only where an element's atoms differ by 0.05 e or more.", "A Bader charge is not an oxidation state: in a salt it's usually smaller, and in an alloy it also counts how the atoms share the space.", "Our own script averages the atoms' charges, and gives any maximum of the density on a bond between two like atoms of a non-metal or metalloid to those atoms.", "The remaining notes are on the crystal's structure and ground state.", "The gap in r²SCAN+rVV10 is typically 20 to 30% too narrow, by our tests."], "structure": {"cell": {"a": 9.337, "b": 9.934, "c": 34.021, "beta": 94.42}, "sites": [["Cs", "4a", 0, 0.0974, 0], ["Cs", "4a", 0.0093, 0.3961, 0.205], ["Cs", "4a", 0.4231, 0.1349, 0.891], ["Zr", "4a", 0.0641, 0.0829, 0.7909], ["Zr", "4a", 0.4548, 0.2948, 0.0997], ["P", "4a", 0.0303, 0.2432, 0.8752], ["P", "4a", 0.0373, 0.1453, 0.6948], ["P", "4a", 0.0937, 0.2769, 0.5152], ["P", "4a", 0.1607, 0.4667, 0.0806], ["P", "4a", 0.2401, 0.1945, 0.3104], ["S", "4a", 0.0232, 0.1841, 0.3052], ["S", "4a", 0.0355, 0.0413, 0.8666], ["S", "4a", 0.1058, 0.3193, 0.9259], ["S", "4a", 0.1192, 0.3146, 0.8266], ["S", "4a", 0.1317, 0.4918, 0.5191], ["S", "4a", 0.1495, 0.2533, 0.7383], ["S", "4a", 0.158, 0.1092, 0.6485], ["S", "4a", 0.1636, 0.2648, 0.0869], ["S", "4a", 0.1631, 0.2252, 0.4641], ["S", "4a", 0.1917, 0.1822, 0.5629], ["S", "4a", 0.2946, 0.3592, 0.2798], ["S", "4a", 0.3025, 0.2075, 0.3715], ["S", "4a", 0.3202, 0.0172, 0.291], ["S", "4a", 0.3576, 0.4617, 0.6004], ["S", "4a", 0.3622, 0.2535, 0.1708], ["S", "4a", 0.3828, 0.2475, 0.0242], ["S", "4a", 0.4858, 0.4722, 0.7227], ["S", "4a", 0.4959, 0.0384, 0.11]], "relaxed_in": "r²SCAN+rVV10", "starting_structure": "a measured one from the Crystallography Open Database"}, "values": {"mean_charges_e": {"Cs": 0.86, "Zr": 2.17, "P": 1.64, "S": -0.84}, "charges_of_unlike_sites_e": {"P1": 1.71, "P2": 1.64, "P3": 1.71, "P4": 1.57, "P5": 1.55, "S1": -0.85, "S2": -0.85, "S3": -1.0, "S4": -0.84, "S5": -0.61, "S6": -0.86, "S7": -0.85, "S8": -0.85, "S9": -1.01, "S10": -0.84, "S11": -0.84, "S12": -0.62, "S13": -0.85, "S14": -0.81, "S15": -0.85, "S16": -0.86, "S17": -0.84, "S18": -0.86}, "mean_basin_volumes_Å3": {"Cs": 39.6, "Zr": 12.5, "P": 10.0, "S": 31.5}}, "ground_state": {"method": "r²SCAN+rVV10", "program": "our DFT code", "energy_above_hull_meV_per_atom": 0, "magnetic_order": "none"}, "notes_on_the_results": {"notes": ["The basins leave out 3% of the cell, where the density is under 0.001 electrons per bohr³."]}, "run_times": {"this_property": ["Our DFT code, r²SCAN+rVV10 single point with Bader charges (56 atoms, 32 k-points): 57 s on 16 vCPUs (AMD EPYC)."]}}